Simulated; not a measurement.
{"formula": "CaEu2Ag3Pb3", "space_group": "P-6m2", "property": "Bader charges", "method": {"name": "r²SCAN, with Bader's analysis of the density", "program": "our DFT code", "known_error": "In our tests on over 100 crystals, our DFT code's and VASP's mean charges of an element differed by 0.01 e in the median, and by about 0.3 e at most, in perchlorates, where our DFT code's match a calculation with all the electrons."}, "notes": ["Sites are numbered by element in the order of the structure's list, and are given only where an element's atoms differ by 0.05 e or more.", "A Bader charge is not an oxidation state: in a salt it's usually smaller, and in an alloy it also counts how the atoms share the space.", "Our own script averages the atoms' charges, and gives any maximum of the density on a bond between two like atoms of a non-metal or metalloid to those atoms.", "Electrons between the atoms, as in an electride, count as an atom's unless the density has a maximum there.", "The values leave out spin–orbit coupling.", "The remaining notes are on the crystal's structure and ground state.", "r²SCAN puts Eu's filled 4f levels too high, which narrows the gap of a compound of divalent Eu or closes it, and its volume can be 5% too small.", "A non-collinear magnetic order, of which none was calculated, may be lower.", "r²SCAN can choose the wrong magnetic order in a metal."], "caution": "The crystal's structure or ground state is in some doubt; see the notes after the results.", "structure": {"cell": {"a": 4.933, "c": 11.412}, "sites": [["Ca", "1a", 0, 0, 0], ["Eu", "2g", 0, 0, 0.3307], ["Ag", "1d", "1/3", "2/3", 0.5], ["Ag", "2i", "2/3", "1/3", 0.1816], ["Pb", "1f", "2/3", "1/3", 0.5], ["Pb", "2h", "1/3", "2/3", 0.1456]], "relaxed_in": "r²SCAN", "starting_structure": "a calculated one, made by putting other elements into a structure from the Materials Project or the Crystallography Open Database and relaxing it with the learned potential PET-OMat"}, "values": {"mean_charges_e": {"Ca": 1.38, "Eu": 1.32, "Ag": -0.56, "Pb": -0.77}, "charges_of_unlike_sites_e": {"Pb1": -0.83, "Pb2": -0.75}, "mean_basin_volumes_Å3": {"Ca": 15.2, "Eu": 21.7, "Ag": 26.7, "Pb": 34.0}}, "ground_state": {"method": "r²SCAN", "program": "our DFT code", "energy_above_hull_meV_per_atom": 0, "magnetic_order": "antiferromagnetic"}, "notes_on_the_results": {"notes": ["The remaining notes are on the crystal's structure and ground state.", "Spin–orbit coupling takes the ground state's density of states at the Fermi level from 0.52 to 0.97 per eV per atom. So large a change may come from a sharp peak, and is then unreliable."]}, "run_times": {"this_property": ["Our DFT code, r²SCAN single point with Bader charges (18 atoms, 250 k-points, spin-polarised): 2.1 min on 16 vCPUs (Intel Xeon)."]}}